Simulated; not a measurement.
{"formula": "Ca(N3)2", "space_group": "Fddd", "property": "vacancy", "of": {"defect": "Ca vacancy", "charge": 0}, "method": {"name": "r²SCAN supercell, relaxed in a fixed cell", "program": "dft", "known_error": "In 25 pure metals the vacancy's energy was 0.3 eV from the measured one on average and up to 1.1 eV off, and five vacancies other than O's in compounds with a gap were 0.2 to 1.1 eV too low; no alloy or metallic compound was checked, and of magnetic compounds only two oxides, whose O vacancies were 0.3 and 0.9 eV too high."}, "notes": ["Only the neutral defect was calculated, though in a crystal with a gap a charged one may cost less.", "The remaining notes are on the crystal's structure and ground state.", "r²SCAN makes azides too stable beside N₂. So an azide can seem stable though the real one would release energy by giving off N₂.", "The gap in r²SCAN is typically 20 to 30% too narrow, by our tests."], "caution": "The crystal's structure or ground state is in some doubt; see the notes after the results.", "structure": {"origin_choice": 2, "cell": {"a": 5.909, "b": 11.049, "c": 11.28}, "sites": [["Ca", "8a", 0.125, 0.125, 0.125], ["N", "16g", 0.125, 0.125, 0.4994], ["N", "32h", 0.0261, 0.3065, 0.9986]], "relaxed_in": "r²SCAN", "starting_structure": "a calculated one from the Materials Project"}, "values": {"formation_energy_with_its_atom_put_in_its_element_eV": null, "element_as": null, "change_of_net_moment_muB": null}, "ground_state": {"method": "r²SCAN", "program": "dft", "energy_above_hull_meV_per_atom": 86, "magnetic_order": "none"}, "notes_on_the_results": {"notes": ["Its energy isn't settled. With the atom put back, the supercell doesn't return to the crystal's state, but stays 3.66 eV above it. In a supercell of 84 atoms that repeats every 10.5 Å, the calculation gave 3.72 eV for the vacancy, against fcc Ca (space group Fm-3m). Relaxed again without the vacancy, the supercell stays 3.66 eV above the undistorted crystal, so the vacancy is set against the undistorted one, with only 0.05 eV taken off for that. A lone vacancy's energy in this crystal may be very different, so nothing here counts as a value. A learned potential (PET-OMat) gave DFT its first guess. Four further starting structures for DFT had a new bond between two of the vacancy's anions. Those gave no clearly lower form.", "The remaining notes are on the crystal's structure and ground state.", "Learned potentials relaxed some other structures of this formula and put them higher, and DFT didn't calculate them, so one may still be lower."]}, "run_times": {"this_property": ["The learned potential PET-OMat, relaxations of a supercell with a vacancy (83 atoms, 1 defect position): 6.2 min on 16 vCPUs (AMD EPYC).", "r²SCAN relaxation in a fixed cell, 10 runs (8 k-points): from 22 s (83 atoms, 7 steps) to 1.8 min (83 atoms, 29 steps) on 16 vCPUs, summing to 8.8 min.", "r²SCAN single point, 21 runs: from 18 s to 69 s (both of those: 83 atoms, 8 k-points, spin-polarised) on 16 vCPUs (AMD EPYC), summing to 12 min.", "r²SCAN single point, 2 runs (14 atoms): 6 s (48 k-points) and 7 s (96 k-points) on 4 vCPUs (AMD EPYC).", "Together these used 7.2 vCPU-hours.", "Its runs, timed or not, include those on the perfect crystal, but not any shared ones behind its element's energy."]}}